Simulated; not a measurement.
{"formula": "La12Co6Si", "space_group": "Im-3", "property": "relaxed structure and formation energy", "method": {"name": "r²SCAN", "program": "dft", "known_error": "On magnetic metals in our tests, it missed measured formation enthalpies by 0.08 eV per atom and volumes by 2% on average. Its competing phases and elements may have used any of our builds. Put on one zero, their energies agreed within 0.13 meV per atom in nine of ten, but about one magnetic run in fifty ended in another state."}, "notes": ["A learned potential took the relaxation's first steps, and DFT finished it. No distortion of lower symmetry was looked for, except any that an order of spins or orbitals brings, so the crystal may be unstable against one.", "The hull is built from a list of measured and predicted phases of these elements, in the same method. Most of those were relaxed by a learned potential and then loosely by DFT, which in a few left the potential's cell as it was.", "In our tests the cohesive energies of 22 transition metals missed by 0.4 eV per atom on average, and a compound carries its elements' errors in proportion.", "The states at the Fermi level are averaged over about 0.1 eV.", "The formation energy is relative to double hcp La, ferromagnetic fcc Co (lower in r²SCAN than its usual form) and diamond Si.", "Our list of phases has no other structure of this formula, so none was compared.", "r²SCAN puts the magnetic metals Cr, Fe and Co too low in energy beside many of their compounds, so one that has been made can seem unstable, most of all where that element is among its competing phases. In our tests, the formation energies of CoSb, Co₂P, Zr₂Co, HfCo₂, FeGe, FeSi and Cr₃Si lay about 0.1 to 0.2 eV per atom above measured ones, but those of Pt's alloys with Cr or Fe (CrPt₃, FePt, FePt₃ and Fe₃Pt) lay about as far below.", "r²SCAN can give a metal moments that are too large, or that the real one lacks, and can choose the wrong order."], "caution": "Some of these results are doubtful; see the notes after them.", "values": {"formation_energy_eV_per_atom": -0.052, "energy_above_hull_meV_per_atom": 98, "cohesive_energy_eV_per_atom": 4.27, "band_gap_eV": 0.0, "states_at_fermi_level_per_eV_per_atom": 0.66, "unenhanced_sommerfeld_coefficient_mJ_per_K2_per_mol_of_atoms": 1.56, "density_g_per_cm3": 6.57, "volume_Å3_per_atom": 27.26, "magnetic_order": "ferrimagnetic", "kind_of_order_is_decided_in_this_method": false, "net_moment_μB_per_formula_unit": 0.67, "dimensions_of_bonding": 3, "is_polar": false, "nearest_neighbours_Å": {"Co–Co": 2.27, "La–Co": 2.8, "La–Si": 3.65}, "neighbours": {"La": "3 Co (1 at 2.80 and 2 at 2.96 Å), 1 Si at 3.65 Å and 10 La (4 at 3.70, 5 at 3.84 and 1 at 3.91 Å) [1 more Co at 3.71 Å]", "Co": "1 Co at 2.27 Å and 6 La (2 at 2.80 and 4 at 2.96 Å)", "Si": "12 La at 3.65 Å [icosahedron]"}, "lowest_mixture_of_other_formulas": [{"formula": "La4Co", "space_group": "I4_1/amd", "share_of_atoms": 0.526, "formation_energy_eV_per_atom": -0.05, "structure_is_from": "Alexandria"}, {"formula": "LaCo", "space_group": "P6_3/mmc", "share_of_atoms": 0.316, "formation_energy_eV_per_atom": -0.07, "structure_is_from": "our own calculations"}, {"formula": "LaCoSi", "space_group": "P4/nmm", "share_of_atoms": 0.158, "formation_energy_eV_per_atom": -0.642, "structure_is_from": "the Materials Project"}], "energy_above_that_mixture_meV_per_atom": 98}, "structure": {"cell": {"a": 10.118}, "sites": [["La", "24g", 0, 0.1895, 0.3068], ["Co", "12e", 0.112, 0, 0.5], ["Si", "2a", 0, 0, 0]], "relaxed_in": "r²SCAN", "before_relaxation": {"source": "a calculated one from the Alexandria database", "space_group": "Im-3", "cell": {"a": 10.048}, "sites": [["La", "24g", 0, 0.1861, 0.3081], ["Co", "12e", 0.1224, 0, 0.5], ["Si", "2a", 0, 0, 0]]}}, "notes_on_the_results": {"notes": ["The magnetic order is undecided, since the lowest states are too close to rank with confidence.", "A non-collinear magnetic order, of which none was calculated, is likely to be lower.", "In its magnetic order, a distortion strains the crystal by up to 0.3% and shifts atoms by up to 0.02 Å, which is averaged out in the structure that is given."]}, "run_times": {"relaxation_and_ground_state": ["The learned potential PET-OMat, first guess at the structure, which DFT may not use (19 atoms): 8 s on 4 vCPUs (Intel Xeon).", "r²SCAN single point, 3 runs (19 atoms): from 36 s (3×3×3 k-mesh, spin-polarised) to 38 s (4×4×4 k-mesh, spin-polarised, light settings) on 4 vCPUs (Intel Xeon), summing to 1.9 min.", "r²SCAN single point, 7 runs (spin-polarised, light settings): from 12 s (19 atoms, 4×4×4 k-mesh) to 58 s (38 atoms, 32 k-points) on 16 vCPUs, summing to 3.4 min.", "r²SCAN relaxation, 5 runs (spin-polarised): from 19 s (19 atoms, 5×5×5 k-mesh, 3 steps) to 6.7 min (38 atoms, 108 k-points, 6 steps) on 16 vCPUs (AMD EPYC), summing to 8.8 min.", "r²SCAN single point, 2 runs (19 atoms, 4×4×4 k-mesh, spin-polarised, light settings): 63 s to 2.3 min each on 16 vCPUs.", "r²SCAN single point with band energies (19 atoms, 6×6×6 k-mesh, bands at 107 k-points, spin-polarised): 5.1 min on 16 vCPUs (Intel Xeon).", "Together these used 5.6 vCPU-hours."]}}